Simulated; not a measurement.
{"formula": "NH4FePO4·H2O", "space_group": "Pc", "property": "infrared spectrum", "method": {"name": "r²SCAN+U+rVV10 (U = 2.5 eV on Fe), from the harmonic vibrations at Γ and the Born charges, with those charges from Berry phases, and with the electronic permittivity in HSE06", "program": "dft", "known_error": "In our tests of r²SCAN on 200 measured infrared and Raman lines of 41 crystals, half of the frequencies were within 1.6% and nine in ten within 7%, soft ones worst, but no intensity was compared with a measurement; none of those tests was on a magnet."}, "notes": ["In our tests HSE06's electronic permittivity was 5% below the measured one in MnO, and 7 to 25% below PBEsol+U's in four oxides.", "By symmetry, the optical modes are 40A′ + 41A″, seen in both Raman and infrared spectra.", "Only a few kinds of bond are examined in naming a mode's motion, so it may also stretch others.", "The lines are at their harmonic, transverse frequencies. Stability away from Γ wasn't calculated. Intensities are areas, averaged over directions and for a mole of the formula as it's written. A relative one has the largest as 100. Brackets give the direction of the field that is absorbed. Only the main shares of the kinetic energy are given.", "Harmonic stretches of bonds to H lie several per cent above the real ones.", "The remaining notes are on the crystal's structure and ground state.", "In our tests on oxides, the gap in r²SCAN with a U missed measured ones by 0.5 eV on average, and was about as often too wide as too narrow.", "r²SCAN+U+rVV10 can choose the wrong magnetic order, or give one to a crystal that really has none.", "With a U, an order of the d orbitals can distort a crystal far more than it really does."], "caution": "The crystal's structure or ground state is in some doubt; see the notes after the results.", "values": {"infrared_active_lines": 81, "strongest_line_cm-1": 2982, "its_intensity_km_per_mol": 1698, "total_intensity_km_per_mol": 12725, "highest_polar_longitudinal_frequency_cm-1": 3568, "lines": [{"frequency_cm-1": 89, "symmetry": "A′ (⊥ b)", "relative_intensity": 0, "raman_active": true, "kinetic_energy": "O 68%, N 22%", "motion": "turns PO₄ groups"}, {"frequency_cm-1": 98, "symmetry": "A″ (∥ b)", "relative_intensity": 0, "raman_active": true, "kinetic_energy": "O 55%, P 21%", "motion": "shifts PO₄ groups"}, {"frequency_cm-1": 117, "symmetry": "A′ (⊥ b)", "relative_intensity": 2, "raman_active": true, "kinetic_energy": "O 39%, N 35%"}, {"frequency_cm-1": 121, "symmetry": "A″ (∥ b)", "relative_intensity": 0, "raman_active": true, "kinetic_energy": "O 46%, N 19%, P 17%"}, {"frequency_cm-1": 127, "symmetry": "A′ (⊥ b)", "relative_intensity": 0, "raman_active": true, "kinetic_energy": "O 46%, Fe 27%"}, {"frequency_cm-1": 138, "symmetry": "A″ (∥ b)", "relative_intensity": 0, "raman_active": true, "kinetic_energy": "O 66%, Fe 20%"}, {"frequency_cm-1": 143, "symmetry": "A″ (∥ b)", "relative_intensity": 0, "raman_active": true, "kinetic_energy": "O 57%, Fe 32%"}, {"frequency_cm-1": 153, "symmetry": "A′ (⊥ b)", "relative_intensity": 4, "raman_active": true, "kinetic_energy": "N 37%, O 32%, H 21%"}, {"frequency_cm-1": 172, "symmetry": "A′ (⊥ b)", "relative_intensity": 0, "raman_active": true, "kinetic_energy": "O 32%, Fe 28%, N 28%"}, {"frequency_cm-1": 175, "symmetry": "A″ (∥ b)", "relative_intensity": 0, "raman_active": true, "kinetic_energy": "O 33%, N 29%, Fe 21%"}, {"frequency_cm-1": 181, "symmetry": "A′ (⊥ b)", "relative_intensity": 5, "raman_active": true, "kinetic_energy": "O 50%, Fe 42%"}, {"frequency_cm-1": 184, "symmetry": "A″ (∥ b)", "relative_intensity": 1, "raman_active": true, "kinetic_energy": "O 65%, Fe 16%"}, {"frequency_cm-1": 188, "symmetry": "A″ (∥ b)", "relative_intensity": 4, "raman_active": true, "kinetic_energy": "N 39%, H 25%, Fe 18%"}, {"frequency_cm-1": 198, "symmetry": "A′ (⊥ b)", "relative_intensity": 1, "raman_active": true, "kinetic_energy": "O 59%, N 28%"}, {"frequency_cm-1": 200, "symmetry": "A″ (∥ b)", "relative_intensity": 0, "raman_active": true, "kinetic_energy": "O 73%"}, {"frequency_cm-1": 222, "symmetry": "A″ (∥ b)", "relative_intensity": 5, "raman_active": true, "kinetic_energy": "N 53%, O 19%, H 16%", "motion": "shifts NH₄ groups"}, {"frequency_cm-1": 224, "symmetry": "A′ (⊥ b)", "relative_intensity": 4, "raman_active": true, "kinetic_energy": "Fe 43%, O 37%"}, {"frequency_cm-1": 230, "symmetry": "A′ (⊥ b)", "relative_intensity": 8, "raman_active": true, "kinetic_energy": "O 51%, N 20%"}, {"frequency_cm-1": 237, "symmetry": "A″ (∥ b)", "relative_intensity": 0, "raman_active": true, "kinetic_energy": "O 76%, H 15%", "motion": "shifts H₂O groups"}, {"frequency_cm-1": 249, "symmetry": "A′ (⊥ b)", "relative_intensity": 11, "raman_active": true, "kinetic_energy": "O 64%"}, {"frequency_cm-1": 255, "symmetry": "A″ (∥ b)", "relative_intensity": 0, "raman_active": true, "kinetic_energy": "O 70%"}, {"frequency_cm-1": 264, "symmetry": "A′ (⊥ b)", "relative_intensity": 3, "raman_active": true, "kinetic_energy": "O 66%, P 18%"}, {"frequency_cm-1": 278, "symmetry": "A′ (⊥ b)", "relative_intensity": 4, "raman_active": true, "kinetic_energy": "O 65%, Fe 18%", "motion": "stretches Fe–O"}, {"frequency_cm-1": 283, "symmetry": "A″ (∥ b)", "relative_intensity": 0, "raman_active": true, "kinetic_energy": "O 51%, Fe 29%"}, {"frequency_cm-1": 298, "symmetry": "A″ (∥ b)", "relative_intensity": 0, "raman_active": true, "kinetic_energy": "O 72%, Fe 21%", "motion": "stretches Fe–O"}, {"frequency_cm-1": 300, "symmetry": "A′ (⊥ b)", "relative_intensity": 3, "raman_active": true, "kinetic_energy": "O 68%, Fe 23%", "motion": "stretches Fe–O"}, {"frequency_cm-1": 316, "symmetry": "A″ (∥ b)", "relative_intensity": 5, "raman_active": true, "kinetic_energy": "Fe 57%, O 28%", "motion": "stretches Fe–O"}, {"frequency_cm-1": 364, "symmetry": "A″ (∥ b)", "relative_intensity": 2, "raman_active": true, "kinetic_energy": "H 73%, N 16%", "motion": "turns NH₄ groups"}, {"frequency_cm-1": 412, "symmetry": "A′ (⊥ b)", "relative_intensity": 2, "raman_active": true, "kinetic_energy": "H 49%, O 45%"}, {"frequency_cm-1": 412, "symmetry": "A″ (∥ b)", "relative_intensity": 0, "raman_active": true, "kinetic_energy": "O 80%", "motion": "bends PO₄ groups"}, {"frequency_cm-1": 424, "symmetry": "A′ (⊥ b)", "relative_intensity": 4, "raman_active": true, "kinetic_energy": "O 51%, H 43%"}, {"frequency_cm-1": 434, "symmetry": "A″ (∥ b)", "relative_intensity": 0, "raman_active": true, "kinetic_energy": "H 56%, O 39%"}, {"frequency_cm-1": 439, "symmetry": "A′ (⊥ b)", "relative_intensity": 3, "raman_active": true, "kinetic_energy": "H 77%, O 20%", "motion": "turns NH₄ groups"}, {"frequency_cm-1": 460, "symmetry": "A′ (⊥ b)", "relative_intensity": 4, "raman_active": true, "kinetic_energy": "O 64%, H 29%", "motion": "bends PO₄ groups"}, {"frequency_cm-1": 470, "symmetry": "A′ (⊥ b)", "relative_intensity": 11, "raman_active": true, "kinetic_energy": "H 53%, O 44%"}, {"frequency_cm-1": 472, "symmetry": "A″ (∥ b)", "relative_intensity": 0, "raman_active": true, "kinetic_energy": "H 67%, O 29%", "motion": "turns H₂O groups"}, {"frequency_cm-1": 487, "symmetry": "A″ (∥ b)", "relative_intensity": 0, "raman_active": true, "kinetic_energy": "O 65%, H 34%", "motion": "bends PO₄ groups"}, {"frequency_cm-1": 520, "symmetry": "A′ (⊥ b)", "relative_intensity": 0, "raman_active": true, "kinetic_energy": "H 97%", "motion": "turns NH₄ groups"}, {"frequency_cm-1": 541, "symmetry": "A′ (⊥ b)", "relative_intensity": 3, "raman_active": true, "kinetic_energy": "O 76%, P 19%", "motion": "bends PO₄ groups"}, {"frequency_cm-1": 545, "symmetry": "A″ (∥ b)", "relative_intensity": 5, "raman_active": true, "kinetic_energy": "O 71%, P 23%", "motion": "bends PO₄ groups"}, {"frequency_cm-1": 555, "symmetry": "A′ (⊥ b)", "relative_intensity": 3, "raman_active": true, "kinetic_energy": "O 66%, P 23%", "motion": "bends PO₄ groups"}, {"frequency_cm-1": 562, "symmetry": "A″ (∥ b)", "relative_intensity": 0, "raman_active": true, "kinetic_energy": "O 65%, P 21%", "motion": "bends PO₄ groups"}, {"frequency_cm-1": 581, "symmetry": "A″ (∥ b)", "relative_intensity": 0, "raman_active": true, "kinetic_energy": "H 90%", "motion": "turns NH₄ groups"}, {"frequency_cm-1": 619, "symmetry": "A′ (⊥ b)", "relative_intensity": 11, "raman_active": true, "kinetic_energy": "O 69%, P 23%", "motion": "bends PO₄ groups"}, {"frequency_cm-1": 640, "symmetry": "A″ (∥ b)", "relative_intensity": 2, "raman_active": true, "kinetic_energy": "O 66%, P 22%", "motion": "bends PO₄ groups"}, {"frequency_cm-1": 788, "symmetry": "A″ (∥ b)", "relative_intensity": 14, "raman_active": true, "kinetic_energy": "H 93%", "motion": "turns H₂O groups"}, {"frequency_cm-1": 798, "symmetry": "A′ (⊥ b)", "relative_intensity": 2, "raman_active": true, "kinetic_energy": "H 89%", "motion": "turns H₂O groups"}, {"frequency_cm-1": 839, "symmetry": "A′ (⊥ b)", "relative_intensity": 0, "raman_active": true, "kinetic_energy": "H 97%", "motion": "turns H₂O groups"}, {"frequency_cm-1": 844, "symmetry": "A″ (∥ b)", "relative_intensity": 3, "raman_active": true, "kinetic_energy": "H 94%", "motion": "turns H₂O groups"}, {"frequency_cm-1": 912, "symmetry": "A′ (⊥ b)", "relative_intensity": 36, "raman_active": true, "kinetic_energy": "O 70%, P 30%", "motion": "stretches P–O"}, {"frequency_cm-1": 924, "symmetry": "A″ (∥ b)", "relative_intensity": 6, "raman_active": true, "kinetic_energy": "O 84%", "motion": "stretches P–O"}, {"frequency_cm-1": 945, "symmetry": "A′ (⊥ b)", "relative_intensity": 18, "raman_active": true, "kinetic_energy": "O 84%, P 15%", "motion": "stretches P–O"}, {"frequency_cm-1": 960, "symmetry": "A″ (∥ b)", "relative_intensity": 1, "raman_active": true, "kinetic_energy": "O 68%, P 28%", "motion": "stretches P–O"}, {"frequency_cm-1": 1017, "symmetry": "A″ (∥ b)", "relative_intensity": 46, "raman_active": true, "kinetic_energy": "O 57%, P 41%", "motion": "stretches P–O antisymmetrically"}, {"frequency_cm-1": 1048, "symmetry": "A′ (⊥ b)", "relative_intensity": 41, "raman_active": true, "kinetic_energy": "O 60%, P 39%", "motion": "stretches P–O antisymmetrically"}, {"frequency_cm-1": 1078, "symmetry": "A″ (∥ b)", "relative_intensity": 4, "raman_active": true, "kinetic_energy": "O 58%, P 40%", "motion": "stretches P–O antisymmetrically"}, {"frequency_cm-1": 1104, "symmetry": "A′ (⊥ b)", "relative_intensity": 10, "raman_active": true, "kinetic_energy": "O 54%, P 42%", "motion": "stretches P–O antisymmetrically"}, {"frequency_cm-1": 1424, "symmetry": "A′ (⊥ b)", "relative_intensity": 2, "raman_active": true, "kinetic_energy": "H 89%", "motion": "bends NH₄ groups"}, {"frequency_cm-1": 1470, "symmetry": "A″ (∥ b)", "relative_intensity": 0, "raman_active": true, "kinetic_energy": "H 88%", "motion": "bends NH₄ groups"}, {"frequency_cm-1": 1471, "symmetry": "A′ (⊥ b)", "relative_intensity": 9, "raman_active": true, "kinetic_energy": "H 88%", "motion": "bends NH₄ groups"}, {"frequency_cm-1": 1472, "symmetry": "A″ (∥ b)", "relative_intensity": 6, "raman_active": true, "kinetic_energy": "H 88%", "motion": "bends NH₄ groups"}, {"frequency_cm-1": 1523, "symmetry": "A′ (⊥ b)", "relative_intensity": 6, "raman_active": true, "kinetic_energy": "H 87%", "motion": "bends NH₄ groups"}, {"frequency_cm-1": 1565, "symmetry": "A″ (∥ b)", "relative_intensity": 3, "raman_active": true, "kinetic_energy": "H 89%", "motion": "bends NH₄ groups"}, {"frequency_cm-1": 1589, "symmetry": "A′ (⊥ b)", "relative_intensity": 10, "raman_active": true, "kinetic_energy": "H 93%", "motion": "bends H₂O groups"}, {"frequency_cm-1": 1593, "symmetry": "A″ (∥ b)", "relative_intensity": 0, "raman_active": true, "kinetic_energy": "H 92%", "motion": "bends H₂O groups"}, {"frequency_cm-1": 1713, "symmetry": "A″ (∥ b)", "relative_intensity": 0, "raman_active": true, "kinetic_energy": "H 100%", "motion": "bends NH₄ groups"}, {"frequency_cm-1": 1723, "symmetry": "A″ (∥ b)", "relative_intensity": 0, "raman_active": true, "kinetic_energy": "H 100%", "motion": "bends NH₄ groups"}, {"frequency_cm-1": 1741, "symmetry": "A′ (⊥ b)", "relative_intensity": 0, "raman_active": true, "kinetic_energy": "H 99%", "motion": "bends NH₄ groups"}, {"frequency_cm-1": 1802, "symmetry": "A′ (⊥ b)", "relative_intensity": 0, "raman_active": true, "kinetic_energy": "H 100%", "motion": "bends NH₄ groups"}, {"frequency_cm-1": 2982, "symmetry": "A′ (⊥ b)", "relative_intensity": 100, "raman_active": true, "kinetic_energy": "H 91%", "motion": "stretches N–H antisymmetrically"}, {"frequency_cm-1": 2987, "symmetry": "A″ (∥ b)", "relative_intensity": 4, "raman_active": true, "kinetic_energy": "H 91%", "motion": "stretches N–H antisymmetrically"}, {"frequency_cm-1": 3030, "symmetry": "A′ (⊥ b)", "relative_intensity": 51, "raman_active": true, "kinetic_energy": "H 91%", "motion": "stretches N–H antisymmetrically"}, {"frequency_cm-1": 3057, "symmetry": "A″ (∥ b)", "relative_intensity": 8, "raman_active": true, "kinetic_energy": "H 98%", "motion": "stretches N–H"}, {"frequency_cm-1": 3104, "symmetry": "A′ (⊥ b)", "relative_intensity": 36, "raman_active": true, "kinetic_energy": "H 97%", "motion": "stretches N–H"}, {"frequency_cm-1": 3132, "symmetry": "A″ (∥ b)", "relative_intensity": 78, "raman_active": true, "kinetic_energy": "H 91%", "motion": "stretches N–H antisymmetrically"}, {"frequency_cm-1": 3435, "symmetry": "A′ (⊥ b)", "relative_intensity": 43, "raman_active": true, "kinetic_energy": "H 95%", "motion": "stretches O–H"}, {"frequency_cm-1": 3438, "symmetry": "A″ (∥ b)", "relative_intensity": 0, "raman_active": true, "kinetic_energy": "H 95%", "motion": "stretches O–H"}, {"frequency_cm-1": 3456, "symmetry": "A′ (⊥ b)", "relative_intensity": 27, "raman_active": true, "kinetic_energy": "H 94%", "motion": "stretches N–H antisymmetrically"}, {"frequency_cm-1": 3461, "symmetry": "A″ (∥ b)", "relative_intensity": 18, "raman_active": true, "kinetic_energy": "H 93%", "motion": "stretches N–H antisymmetrically"}, {"frequency_cm-1": 3544, "symmetry": "A′ (⊥ b)", "relative_intensity": 51, "raman_active": true, "kinetic_energy": "H 94%", "motion": "stretches O–H"}, {"frequency_cm-1": 3545, "symmetry": "A″ (∥ b)", "relative_intensity": 0, "raman_active": true, "kinetic_energy": "H 94%", "motion": "stretches O–H"}]}, "structure": {"cell": {"a": 4.783, "b": 8.753, "c": 7.186, "beta": 128.32}, "sites": [["N", "2a", 0, 0.0298, 0], ["H", "2a", 0.1129, 0.1113, 0.1294], ["H", "2a", 0.1993, 0.0323, 0.5151], ["H", "2a", 0.3421, 0.2915, 0.8522], ["H", "2a", 0.5227, 0.3069, 0.1232], ["H", "2a", 0.8352, 0.0808, 0.8338], ["H", "2a", 0.8423, 0.0421, 0.5157], ["Fe", "2a", 0.8782, 0.4777, 0.0147], ["P", "2a", 0.4434, 0.3018, 0.513], ["O", "2a", 0.1393, 0.3256, 0.5245], ["O", "2a", 0.3616, 0.3711, 0.2849], ["O", "2a", 0.5257, 0.1306, 0.5294], ["O", "2a", 0.5702, 0.2847, 0.0113], ["O", "2a", 0.7869, 0.3891, 0.7205]], "relaxed_in": "r²SCAN+U+rVV10 (U = 2.5 eV on Fe)", "starting_structure": "a calculated one from the Materials Project"}, "ground_state": {"method": "r²SCAN+U+rVV10", "program": "dft", "energy_above_hull_meV_per_atom": 0, "magnetic_order": "antiferromagnetic"}, "notes_on_the_results": {"notes": ["The Born charges, as means over directions and each element's atoms, are −0.85 for N, 0.56 for H, 2.22 for Fe, 3.43 for P and −1.63 for O. A line's dipole needn't follow from the mean Born charges, since their principal values run from 0.21 to 1.35 for H and from −2.57 to −0.76 for O.", "The remaining notes are on the crystal's structure and ground state.", "The crystal's relaxation began in space group Pmn2_1 with 28 atoms in the primitive cell, and didn't keep that symmetry.", "The lowest calculated mixture of competing phases rests on the fitted energy of Fe, with which that metal's compounds are usually off by 0.1 eV for each of its atoms, and seldom by over 0.3. Alloys and other metal-rich compounds of Fe are left out in r²SCAN+U+rVV10, and one of them might lower the mixture."]}, "run_times": {"this_property": ["r²SCAN+U+rVV10 finite-difference Γ-point phonons with their ground state (56 atoms, 24 k-points, spin-polarised): 60 min on 16 vCPUs (AMD EPYC).", "r²SCAN+U+rVV10 single point with Berry-phase polarisation, 85 runs (56 atoms, 4×4×4 k-mesh, spin-polarised): 36 s to 3.2 min each on 16 vCPUs, summing to 2.2 h.", "HSE06 single point (56 atoms, 6 k-points, spin-polarised): 11 min on 16 vCPUs (Intel Xeon).", "HSE06 DFPT permittivity and Born charges with their ground state (56 atoms, 6 k-points, further k-points of its own for the field's response, spin-polarised): 5.6 min on 32 vCPUs (Intel Xeon).", "Together these used 57 vCPU-hours."]}}